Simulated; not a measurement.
{"formula": "BaCaAu10", "space_group": "Pmmm", "property": "Bader charges", "method": {"name": "r²SCAN, with Bader's analysis of the density", "program": "our DFT code", "known_error": "In our tests on over 100 crystals, our DFT code's and VASP's mean charges of an element differed by 0.01 e in the median, and by about 0.3 e at most, in perchlorates, where our DFT code's match a calculation with all the electrons."}, "notes": ["Sites are numbered by element in the order of the structure's list, and are given only where an element's atoms differ by 0.05 e or more.", "A Bader charge is not an oxidation state: in a salt it's usually smaller, and in an alloy it also counts how the atoms share the space.", "Our own script averages the atoms' charges, and gives any maximum of the density on a bond between two like atoms of a non-metal or metalloid to those atoms.", "Electrons between the atoms, as in an electride, count as an atom's unless the density has a maximum there.", "The values leave out spin–orbit coupling."], "values": {"mean_charges_e": {"Ba": 1.41, "Ca": 1.53, "Au": -0.29}, "charges_of_unlike_sites_e": {"Au1": -0.25, "Au2": -0.29, "Au3": -0.33, "Au4": -0.35, "Au5": -0.26}, "mean_basin_volumes_Å3": {"Ba": 24.9, "Ca": 14.9, "Au": 21.7}}, "structure": {"cell": {"a": 4.63, "b": 5.664, "c": 9.805}, "sites": [["Ba", "1a", 0, 0, 0], ["Ca", "1g", 0, 0.5, 0.5], ["Au", "1d", 0.5, 0, 0.5], ["Au", "1f", 0.5, 0.5, 0], ["Au", "2q", 0, 0, 0.3429], ["Au", "2r", 0, 0.5, 0.1824], ["Au", "4v", 0.5, 0.2508, 0.2531]], "relaxed_in": "r²SCAN", "starting_structure": "a calculated one from the Alexandria database"}, "ground_state": {"method": "r²SCAN", "program": "our DFT code", "energy_above_hull_meV_per_atom": 3, "magnetic_order": "none"}, "run_times": {"this_property": ["Our DFT code, r²SCAN single point with Bader charges (12 atoms, 336 k-points): 73 s on 4 vCPUs (AMD EPYC)."]}}